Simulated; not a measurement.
{"fragment": "SiH3", "formula": "SiH3", "covered_by": "F*, 16 in the cell, or 10.1 a nm²", "face": "PtSi(011)", "about": "Part of a network of reactions for the thermal atomic layer deposition of PtSi on itself. The slab was cut from the crystal at rev-vdW-DF2's lattice (a = 5.657, b = 3.626, c = 5.967 Å), and is 8.2 Å thick, with its lowest 50% of atoms held and Si outermost. In rev-vdW-DF2 it had the lowest surface energy of 37 endings of 9 low-index faces that aren't polar, each in its smallest cell, at chemical potentials midway between those of the film's equilibria with its two neighbouring solids. In rev-vdW-DF2's tests of this slab with Cl, CO and an adatom, a finer k-mesh than the energies' moved an energy of adsorption by up to 0.02 eV (1.4%), and more held layers by 0.11 eV (9.7%), where the percentages are of those energies' mean size.", "method": "Plane-wave PAW DFT in our DFT code. rev-vdW-DF2 made the structures and vibrations, from starts that learned potentials proposed, and r²SCAN+rVV10, optB88-vdW and RPBE are single points on those structures. optB88-vdW is close kin to rev-vdW-DF2, so their agreement shows little. RPBE has no dispersion, so it binds large fragments too weakly, to the slab and to each other. A star marks what is adsorbed. Energies are electronic, with no zero-point energy unless they say so. PET-MAD ran with D3 dispersion. The slab is Pt48Si48, with its lowest 48 atoms held, in a cell of 1.58 nm² by 22.5 Å, with a dipole correction. Its k-mesh is 2×2 shifted for structures and 2×2 shifted for energies, which are extrapolated from a Gaussian smearing of 0.2 eV. Each energy had a search for lower electronic states. rev-vdW-DF2's also tested for a magnet, and the other methods have spin only where it found one. In a bond or a structure the slab's atoms are marked (s) and the layer's (l), and z is from the slab's highest atom under the layer alone. Atoms count as bonded within 1.22 times the sum of their covalent radii plus 0.1 Å, and hollows of different stacking aren't told apart. Wavenumbers are with the slab held still, so by the reduced mass the stretch of a bond to one of its atoms is too low, by up to about half where that atom is much the lighter. The layer is held still too, so the stretch of a heavy atom's bond to one of its light atoms can be several times too low. The layer's copies are spectators, and whatever the equation names is added to them. Every structure has that same count, which stay whole on the slab but are arranged anew, and its energy is taken against the layer alone, as its own search arranged it, which needn't be the lowest way. What is added can squeeze the spectators into the rest of a small cell, which can cost more than on a wide face at this coverage. Only a metal atom that is added, bare or in a complex, may bond to spectators, and not if one of its ligands is their like. Any other bond to one counts as another species, and so as another step. Whether such a layer would form, or last at a process's temperature, isn't tested here.", "the_layer_alone_in_rev-vdW-DF2": {"copies_by_their_bonds": {"F to 1 Si": 16}, "it_rebuilds_the_face": "It moves atoms of the slab by up to about 1.5 Å."}, "known_errors": ["Against 9 binding energies of H, O and small molecules on Ru, Rh and Ir, derived from measurements, the mean absolute error was 0.33 eV (29% of the mean size) in rev-vdW-DF2, 0.49 (43%) in r²SCAN+rVV10, 0.33 (29%) in optB88-vdW and 0.29 (25%) in RPBE. In rev-vdW-DF2, all of them were too strong. RPBE's error is mostly that of NH₃ and two alkanes, which it binds too weakly or not at all. In rev-vdW-DF2, 7 differences between them of over 0.2 eV (0.61 on average) were 25% off, and 100% had the right sign. So rev-vdW-DF2 missed our pass mark (0.2 eV and 25%, with differences under 50% off and 85% right in sign). Trends between faces are barely tested. No measured case had a halogen, a precursor or a large ligand, or was on Mo or a compound.", "That check is of clean faces. Among spectators only two values were checked, water's binding among O on Ru and CO's barrier to burning among O on Rh (with 0.44 of a layer, against the measured 0.5), and the mean absolute error was 0.18 eV (20% of the mean size) in rev-vdW-DF2, 0.33 (37%) in r²SCAN+rVV10, 0.18 (21%) in optB88-vdW and 0.27 (30%) in RPBE. These are too few for a pass.", "A lower arrangement may exist. A fragment that is no step's reactant has seldom had such a start.", "Of 161 random states and tops on covered faces, a search twice as long from another seed found one lower by over 0.1 eV for 29 (18%), by 1.12 eV at most, and only a higher one for 25. It found one for 1 of the 2 that had none.", "In 14 random cases with no spin in the narrower cells, VASP's r²SCAN+rVV10 gave the saddles' heights over their two ends within 0.008 eV of this program's on average (1.0% of their mean size), and 0.04 eV at worst."], "search": "The learned potential PET-MAD relaxed 120 starts, and then 96 changes to the lowest. Some were set aside, as one of the slab's atoms left its site (32 starts); a spectator rose out of contact with the slab (20 starts); it broke up (1 start). Another learned potential relaxed the lowest again. DFT relaxed 2 of the proposed structures.", "reaction": "SiH4(g) → SiH3* + 0.5 H2(g)", "its_energy_eV": {"clean": {"rev-vdW-DF2": -0.9, "r²SCAN+rVV10": -1.05, "optB88-vdW": -0.91, "RPBE": -0.59}}, "in_rev-vdW-DF2": {"bonded": "Si to 2 Pt; H to 1 Pt", "bonded_on_the_clean_face": "Si to 1 Si", "bonds_to_the_slab_Å": {"Si1–Pt(s)": [2.42, 2.6], "H4–Pt(s)": [1.8]}, "own_bonds_Å": {"Si1–H2": 1.48, "Si1–H3": 1.49, "Si1–H4": 1.65}, "bader_charge_e": 0.61, "bader_charges_e": {"Si1": 2.23, "H2": -0.56, "H3": -0.62, "H4": -0.44}, "work_function_eV": {"the_layer_alone": 6.61, "with_it": 6.4}, "wavenumbers_cm-1": "175 202 284 469 537 584 757 921 1258 1436 2160 2224", "to_the_nearest_spectators_Å": ["H4–F(l) 2.70", "H4–F(l) 2.85", "Si1–F(l) 2.90"], "structure_Å": "Si1 0.00 0.00 0.10; H2 0.75 0.38 1.32; H3 -0.76 -1.27 0.26; H4 -1.21 1.13 0.14; Pt(s) 1.18 0.34 -1.99; Pt(s) -1.44 1.29 -1.64; F(l) -3.84 0.85 0.66; F(l) -1.43 3.91 0.71; F(l) 1.21 -2.43 1.10"}, "doubts": ["Some of these results are doubtful; see the notes after them."], "notes_on_the_results": {"doubts": ["SiH3*, with the layer, moves an atom of the slab by about 2.05 Å, so it doesn't simply lie on the face as that was cut.", "In rev-vdW-DF2 1 of 2 starts of SiH3* didn't stay as they were. The lowest of those moved an atom of the surface by 2.1 Å, 0.18 eV below the given state, which may be short-lived."]}, "run_times": ["a search for a fragment's layers with the learned potential PET-MAD (120 atoms): 4,439 s on 16 vCPUs (AMD EPYC).", "anneals by molecular dynamics, and relaxations with a learned potential, and not DFT (112 atoms): 102 s on one shared H100.", "relaxations with a learned potential, and not DFT, 2 runs (112 to 116 atoms): 1 to 2 s each on one shared H100.", "rev-vdW-DF2 relaxation of a slab in our DFT code, 7 runs (112 to 116 atoms): 104 to 287 s each on 16 vCPUs (AMD EPYC, Intel Xeon).", "rev-vdW-DF2 single point on a slab in our DFT code, with a search for lower electronic states, 6 runs (112 to 116 atoms): 29 to 608 s each on 16 vCPUs (AMD EPYC, Intel Xeon).", "a search for a fragment's poses with the learned potential PET-MAD (100 atoms): 115 s on 16 vCPUs (AMD EPYC).", "a search for a fragment's poses among spectators with the learned potential PET-MAD (116 atoms): 1,857 s on 16 vCPUs (Intel Xeon).", "r²SCAN+rVV10 single point on a slab in our DFT code, with a search for lower electronic states, 3 runs (112 to 116 atoms): 164 to 226 s each on 16 vCPUs (AMD EPYC, Intel Xeon).", "optB88-vdW single point on a slab in our DFT code, with a search for lower electronic states, 3 runs (112 to 116 atoms): 69 to 157 s each on 16 vCPUs (AMD EPYC, Intel Xeon).", "RPBE single point on a slab in our DFT code, with a search for lower electronic states, 3 runs (112 to 116 atoms): 25 to 60 s each on 16 vCPUs (AMD EPYC, Intel Xeon).", "rev-vdW-DF2 force constants of an adsorbate by finite differences in our DFT code (116 atoms): 520 s on 16 vCPUs (AMD EPYC)."]}